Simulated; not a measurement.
{"conductor": "RuAl (CsCl type)", "boundary": "Σ3 (110) twist boundary", "disorientation_deg": 60.0, "series": ["The resistance of grain boundaries in RuAl (CsCl type): twist on (110)", "The resistance of the Σ3 (110) twist boundary in cubic conductors"], "method": "Landauer transmission at zero bias between two semi-infinite perfect crystals, from plane-wave PAW DFT in our DFT code, in r²SCAN, PBEsol and LAK (the meta-GGA of Lebeda, Aschebrock and Kümmel), all on one structure. The junction's potential comes from a slab of 138 atoms, with about 15 Å or more of each crystal, k-points that span 38 Å or more, a Gaussian smearing of 0.1 eV and no search for lower electronic states. The program then solved that slab again with Fermi–Dirac occupations at 300 K, on k-points that it chose for an error of 1% in the resistance (192 inequivalent ones in r²SCAN, where the table of runs counts the first run's). Each crystal's potential comes from a bulk run of its own. The plane waves fade out smoothly around 450 eV in r²SCAN, 360 eV in PBEsol and 570 eV in LAK. The conductance per area, G, is averaged over the electrons' energies at 300 K, with the atoms at rest, and is summed over 635 inequivalent k-points in r²SCAN, which the program refined. With G₁ and G₂ the perfect crystals' ballistic conductances, the specific resistance is 1/G − (1/G₁ + 1/G₂)/2, a formula that takes the arriving electrons' directions to be randomised. 1 fΩ m² is 10⁻¹⁵ Ω m².", "structure_found_by": "The clean boundary is flat, ordered and at 0 K. 445 trials on interatomic potentials, ranked by the learned potential PET-MAD, proposed its forms, at the crystal's own composition. r²SCAN relaxed the best in a periodic bicrystal, whose boundaries are about 14 Å apart, and this is the lowest that ended soundly, or the simplest that ties with it. It was then set between two perfect crystals at r²SCAN's lattice, which were held at the offset of that bicrystal's grains, and r²SCAN relaxed the 19 Å between them again, in a slab with about 7 Å or more of each.", "tests": "On 15 ordered grain boundaries in 11 conductors, 25 Å of each crystal in the slab changed the resistance by at most 0.5%. Relaxing a region about 10 Å thicker around each of those boundaries changed its resistance by at most 2%. As a second code, SIESTA with TBtrans repeated 200 of our smaller ordered boundaries in PBEsol, on the same structures and by the same formula. Of those, 95 had a guest, and 183 were drawn at random. It gave no result on 2 more. Our DFT code's whole resistance differed from SIESTA's by a median 1.3%, and by at most 20%.", "lab_check": "We found no usable measurement of the resistance of a boundary or fault in such a compound. On elemental metals' clean boundaries this method missed its lab check, as in earlier studies, since real polycrystals resisted up to several times as much.", "results": {"r²SCAN": {"specific_resistance_fOhm_m2": 1.03, "conductance_per_fOhm_m2": 0.5664, "perfect_crystal's_ballistic_conductance_per_fOhm_m2": 1.36, "percent_of_channels_reflected": 58.4, "percent_that_must_reflect_for_want_of_a_channel_at_the_same_wavevector_of_this_cell": 7.0, "program's_estimate_of_the_k_sum's_error_in_the_conductance_percent": 0.8}, "PBEsol": {"specific_resistance_fOhm_m2": 0.986, "conductance_per_fOhm_m2": 0.5821, "perfect_crystal's_ballistic_conductance_per_fOhm_m2": 1.37, "percent_of_channels_reflected": 57.4, "percent_that_must_reflect_for_want_of_a_channel_at_the_same_wavevector_of_this_cell": 8.0, "program's_estimate_of_the_k_sum's_error_in_the_conductance_percent": 0.8}, "LAK": {"specific_resistance_fOhm_m2": 1.09, "conductance_per_fOhm_m2": 0.5477, "perfect_crystal's_ballistic_conductance_per_fOhm_m2": 1.36, "percent_of_channels_reflected": 59.7, "percent_that_must_reflect_for_want_of_a_channel_at_the_same_wavevector_of_this_cell": 7.0, "program's_estimate_of_the_k_sum's_error_in_the_conductance_percent": 0.8}}, "range_across_methods_as_percent_of_their_mean": 10.0, "resistivity_that_one_such_boundary_across_a_line_every_10_nm_would_add_uOhm_cm": {"r²SCAN": 10.3, "PBEsol": 9.86, "LAK": 10.9}, "copper_calculated_likewise": {"boundary": "Σ5 (210)[001] symmetric tilt boundary", "specific_resistance_fOhm_m2": {"r²SCAN": 0.142, "PBEsol": 0.14, "LAK": 0.146}, "this_boundary's_over_that": {"r²SCAN": 7.3, "PBEsol": 7.0, "LAK": 7.5}}, "the_boundary": {"about": "In r²SCAN, for the clean boundary in the periodic bicrystal. A bond joins unlike atoms within 3.23 Å. An atom is disturbed if its neighbours lie, as a root mean square, over a tenth of the shortest bond from their places in either grain.", "lattice_constants_A": [2.983, 2.983, 2.983], "energy_J_m2": 0.697, "excess_volume_A3_per_A2": 0.14, "repeat's_area_A2": 37.8, "the_boundary's_plane_is": "no mirror or glide plane", "disturbed_atoms_per_nm2": 31.8, "net_bonds_missing_per_nm2": 10.6, "shortest_distances_A": {"bicrystal": {"Al–Al": 2.74, "Al–Ru": 2.51, "Ru–Ru": 2.55}, "bulk": {"Al–Al": 2.98, "Al–Ru": 2.58, "Ru–Ru": 2.98}}}, "its_electrons": {"method": "r²SCAN", "percent_reflected_at_0.15_eV_below_the_Fermi_level_at_it_and_0.15_eV_above": [55, 59, 59], "least_and_most_Bader_charge_e": {"between_the_crystals": {"Al": [2.01, 2.12], "Ru": [-2.25, -1.76]}, "in_the_lower_crystal": {"Al": 2.11, "Ru": -2.12}}}, "structure": {"repeat_in_the_plane_A": [[7.3069, 0.0, 0.0], [0.0, 5.1668, 0.0]], "lower_crystal": {"fills_the_heights_below_A": 3.3, "vectors_A": [[2.4356, -1.7223, 0.0], [2.4356, 3.4445, 0.0], [-1.2178, -1.7223, 2.1093]], "atoms_A": [["Ru", 1.218, 4.306, 4.354], ["Al", 2.436, 3.445, 6.463]]}, "atoms_between_A": [["Al", 3.654, -0.001, 4.359], ["Al", 6.088, 3.444, 4.36], ["Al", 1.218, 1.721, 4.355], ["Ru", 1.218, 4.305, 4.349], ["Ru", 3.654, 2.583, 4.355], ["Ru", 6.089, 0.861, 4.355], ["Al", 2.43, 3.452, 6.462], ["Ru", 2.432, 0.866, 6.464], ["Al", 0.005, -0.01, 6.461], ["Ru", 0.003, 2.576, 6.464], ["Ru", 4.871, 4.304, 6.469], ["Al", 4.871, 1.721, 6.469], ["Al", 3.639, 0.018, 8.569], ["Ru", 3.643, 2.598, 8.567], ["Al", 6.103, 3.422, 8.569], ["Ru", 6.1, 0.842, 8.567], ["Al", 1.218, 1.72, 8.588], ["Ru", 1.218, 4.304, 8.583], ["Al", 4.871, 1.719, 10.616], ["Ru", 4.871, 4.303, 10.634], ["Al", 2.429, 3.453, 10.703], ["Al", 0.007, 5.154, 10.703], ["Ru", 2.435, 0.873, 10.712], ["Ru", 0.0, 2.566, 10.712], ["Al", 6.065, 3.469, 12.697], ["Al", 3.677, 5.136, 12.697], ["Al", 1.217, 1.719, 12.811], ["Ru", 6.047, 0.867, 12.82], ["Ru", 3.695, 2.571, 12.82], ["Ru", 1.218, 4.302, 12.93], ["Ru", 4.87, 4.301, 14.896], ["Ru", 0.042, 0.864, 15.006], ["Ru", 2.393, 2.571, 15.005], ["Al", 4.87, 1.717, 15.017], ["Al", 0.022, 3.467, 15.132], ["Al", 2.411, 5.135, 15.132], ["Ru", 6.087, 2.565, 17.117], ["Al", 6.082, 5.152, 17.118], ["Ru", 3.654, 0.869, 17.117], ["Al", 3.659, 3.448, 17.119], ["Ru", 1.217, 4.3, 17.194], ["Al", 1.217, 1.717, 17.205], ["Ru", 4.87, 4.3, 19.238], ["Al", 4.87, 1.716, 19.244], ["Ru", 7.294, 0.839, 19.255], ["Ru", 2.445, 2.594, 19.256], ["Al", 7.293, 3.419, 19.262], ["Al", 2.447, 0.014, 19.262], ["Al", 3.655, 3.447, 21.359], ["Al", 1.216, 1.716, 21.353], ["Al", 6.084, 5.152, 21.359], ["Ru", 3.655, 0.86, 21.368], ["Ru", 1.216, 4.299, 21.365], ["Ru", 6.084, 2.572, 21.368]], "upper_crystal": {"fills_the_heights_above_A": 22.418, "vectors_A": [[2.4356, 1.7223, 0.0], [-2.4356, 3.4445, 0.0], [1.2178, -1.7223, 2.1093]], "atoms_A": [["Ru", 8.523, 4.299, 17.145], ["Al", 9.741, 5.16, 19.254]]}}, "run_times": ["r²SCAN relaxation between two leads, in our DFT code (90 atoms): 11 s on one H200.", "r²SCAN transmission in our DFT code (138 atoms): 251 s on one H200.", "PBEsol transmission in our DFT code (138 atoms): 191 s on one H200.", "LAK transmission in our DFT code (138 atoms): 403 s on one H200."]}